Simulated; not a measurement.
{"formula": "Mg14CdZnO16", "space_group": "P4/mmm", "property": "shifts of the vibrations at Γ with pressure", "method": {"name": "harmonic modes at Γ, from force constants by perturbation theory in r²SCAN, in cells with 2% less and more volume, with the shape and atoms relaxed", "program": "The DFT code, with our own scripts for the modes and their slopes", "known_error": "In our tests on 14 insulators without moments, half of 62 measured slopes, all under 10 cm⁻¹ per GPa, were met within 0.4, and nine in ten within 1.1."}, "notes": ["A Grüneisen parameter is −d ln ν/d ln V, and a slope is that times the frequency over the bulk modulus, both at zero pressure and 0 K.", "In our tests, two codes' Grüneisen parameters differed by up to 0.15 for lines above 170 cm⁻¹, and mostly by up to 0.4 for those from 90 to 150, and none under 90 was compared. For a line near 90 cm⁻¹ that pressure softens fast, they were −5.9 and −4.4.", "Polar modes are taken at their transverse frequencies.", "The remaining notes are on the crystal's structure and ground state.", "The gap in r²SCAN is typically 20 to 30% too narrow, by our tests."], "values": {"highest_mode_slope_cm-1_per_GPa": 6.6, "highest_mode_gruneisen_parameter": 1.68, "least_gruneisen_parameter_of_modes_from_50_cm-1": 0.2, "modes": [{"frequency_cm-1": 122, "symmetry": "A2u", "allowed_in": "infrared", "gruneisen_parameter": 0.2, "slope_cm-1_per_GPa": 0.2, "kinetic_energy_and_motion": "Cd 62%, Zn 20%"}, {"frequency_cm-1": 140, "symmetry": "Eu", "allowed_in": "infrared", "gruneisen_parameter": 0.6, "slope_cm-1_per_GPa": 0.5, "kinetic_energy_and_motion": "Cd 65%"}, {"frequency_cm-1": 168, "symmetry": "A2u", "allowed_in": "infrared", "gruneisen_parameter": 1.1, "slope_cm-1_per_GPa": 1.1, "kinetic_energy_and_motion": "Zn 65%"}, {"frequency_cm-1": 174, "symmetry": "Eu", "allowed_in": "infrared", "gruneisen_parameter": 1.61, "slope_cm-1_per_GPa": 1.7, "kinetic_energy_and_motion": "Zn 69%, Mg 17%"}, {"frequency_cm-1": 202, "symmetry": "B2g", "allowed_in": "Raman", "gruneisen_parameter": 0.35, "slope_cm-1_per_GPa": 0.4, "kinetic_energy_and_motion": "Mg 69%, O 31%"}, {"frequency_cm-1": 210, "symmetry": "Eg", "allowed_in": "Raman", "gruneisen_parameter": 0.48, "slope_cm-1_per_GPa": 0.6, "kinetic_energy_and_motion": "Mg 73%, O 27%"}, {"frequency_cm-1": 212, "symmetry": "B2u", "allowed_in": "neither Raman nor infrared", "gruneisen_parameter": 0.51, "slope_cm-1_per_GPa": 0.7, "kinetic_energy_and_motion": "Mg 75%, O 25%"}, {"frequency_cm-1": 219, "symmetry": "A2g", "allowed_in": "neither Raman nor infrared", "gruneisen_parameter": 0.62, "slope_cm-1_per_GPa": 0.8, "kinetic_energy_and_motion": "Mg 76%, O 24%"}, {"frequency_cm-1": 242, "symmetry": "A2g", "allowed_in": "neither Raman nor infrared", "gruneisen_parameter": 2.72, "slope_cm-1_per_GPa": 4.0, "kinetic_energy_and_motion": "Mg 85%, O 15%"}, {"frequency_cm-1": 250, "symmetry": "B1g", "allowed_in": "Raman", "gruneisen_parameter": 2.54, "slope_cm-1_per_GPa": 3.8, "kinetic_energy_and_motion": "Mg 94%"}, {"frequency_cm-1": 257, "symmetry": "Eu", "allowed_in": "infrared", "gruneisen_parameter": 1.39, "slope_cm-1_per_GPa": 2.1, "kinetic_energy_and_motion": "Mg 67%, O 27%"}, {"frequency_cm-1": 275, "symmetry": "Eu", "allowed_in": "infrared", "gruneisen_parameter": 1.89, "slope_cm-1_per_GPa": 3.1, "kinetic_energy_and_motion": "Mg 63%, O 26%"}, {"frequency_cm-1": 279, "symmetry": "B2u", "allowed_in": "neither Raman nor infrared", "gruneisen_parameter": 0.78, "slope_cm-1_per_GPa": 1.3, "kinetic_energy_and_motion": "Mg 87%"}, {"frequency_cm-1": 280, "symmetry": "Eu", "allowed_in": "infrared", "gruneisen_parameter": 0.72, "slope_cm-1_per_GPa": 1.2, "kinetic_energy_and_motion": "Mg 83%, O 17%"}, {"frequency_cm-1": 294, "symmetry": "A2u", "allowed_in": "infrared", "gruneisen_parameter": 1.04, "slope_cm-1_per_GPa": 1.8, "kinetic_energy_and_motion": "Mg 92%"}, {"frequency_cm-1": 300, "symmetry": "A2u", "allowed_in": "infrared", "gruneisen_parameter": 1.0, "slope_cm-1_per_GPa": 1.8, "kinetic_energy_and_motion": "Mg 71%, O 21%"}, {"frequency_cm-1": 300, "symmetry": "Eu", "allowed_in": "infrared", "gruneisen_parameter": 1.96, "slope_cm-1_per_GPa": 3.5, "kinetic_energy_and_motion": "Mg 58%, O 41%"}, {"frequency_cm-1": 303, "symmetry": "B1g", "allowed_in": "Raman", "gruneisen_parameter": 2.35, "slope_cm-1_per_GPa": 4.3, "kinetic_energy_and_motion": "Mg 69%, O 31%"}, {"frequency_cm-1": 308, "symmetry": "Eg", "allowed_in": "Raman", "gruneisen_parameter": 1.02, "slope_cm-1_per_GPa": 1.9, "kinetic_energy_and_motion": "Mg 93%"}, {"frequency_cm-1": 313, "symmetry": "A1g", "allowed_in": "Raman", "gruneisen_parameter": 2.25, "slope_cm-1_per_GPa": 4.2, "kinetic_energy_and_motion": "Mg 72%, O 28%"}, {"frequency_cm-1": 314, "symmetry": "B1u", "allowed_in": "neither Raman nor infrared", "gruneisen_parameter": 1.15, "slope_cm-1_per_GPa": 2.2, "kinetic_energy_and_motion": "Mg 96%"}, {"frequency_cm-1": 321, "symmetry": "Eu", "allowed_in": "infrared", "gruneisen_parameter": 2.08, "slope_cm-1_per_GPa": 4.0, "kinetic_energy_and_motion": "O 54%, Mg 46%; stretches Mg–O"}, {"frequency_cm-1": 325, "symmetry": "A1g", "allowed_in": "Raman", "gruneisen_parameter": 1.57, "slope_cm-1_per_GPa": 3.1, "kinetic_energy_and_motion": "Mg 98%"}, {"frequency_cm-1": 328, "symmetry": "A2g", "allowed_in": "neither Raman nor infrared", "gruneisen_parameter": 2.03, "slope_cm-1_per_GPa": 4.0, "kinetic_energy_and_motion": "O 74%, Mg 26%; stretches Mg–O"}, {"frequency_cm-1": 334, "symmetry": "B1g", "allowed_in": "Raman", "gruneisen_parameter": 1.56, "slope_cm-1_per_GPa": 3.1, "kinetic_energy_and_motion": "Mg 98%"}, {"frequency_cm-1": 350, "symmetry": "A2u", "allowed_in": "infrared", "gruneisen_parameter": 2.57, "slope_cm-1_per_GPa": 5.4, "kinetic_energy_and_motion": "O 58%, Mg 42%; stretches Mg–O"}, {"frequency_cm-1": 351, "symmetry": "Eu", "allowed_in": "infrared", "gruneisen_parameter": 2.04, "slope_cm-1_per_GPa": 4.3, "kinetic_energy_and_motion": "Mg 53%, O 44%; stretches Mg–O"}, {"frequency_cm-1": 355, "symmetry": "B2g", "allowed_in": "Raman", "gruneisen_parameter": 1.81, "slope_cm-1_per_GPa": 3.9, "kinetic_energy_and_motion": "Mg 91%"}, {"frequency_cm-1": 357, "symmetry": "B2u", "allowed_in": "neither Raman nor infrared", "gruneisen_parameter": 1.56, "slope_cm-1_per_GPa": 3.4, "kinetic_energy_and_motion": "Mg 96%"}, {"frequency_cm-1": 358, "symmetry": "Eg", "allowed_in": "Raman", "gruneisen_parameter": 1.65, "slope_cm-1_per_GPa": 3.5, "kinetic_energy_and_motion": "Mg 100%"}, {"frequency_cm-1": 359, "symmetry": "Eu", "allowed_in": "infrared", "gruneisen_parameter": 1.76, "slope_cm-1_per_GPa": 3.8, "kinetic_energy_and_motion": "Mg 77%, O 23%"}, {"frequency_cm-1": 365, "symmetry": "B2g", "allowed_in": "Raman", "gruneisen_parameter": 2.08, "slope_cm-1_per_GPa": 4.6, "kinetic_energy_and_motion": "O 56%, Mg 44%; stretches Mg–O"}, {"frequency_cm-1": 368, "symmetry": "A2g", "allowed_in": "neither Raman nor infrared", "gruneisen_parameter": 1.52, "slope_cm-1_per_GPa": 3.4, "kinetic_energy_and_motion": "Mg 90%"}, {"frequency_cm-1": 372, "symmetry": "B2u", "allowed_in": "neither Raman nor infrared", "gruneisen_parameter": 2.46, "slope_cm-1_per_GPa": 5.5, "kinetic_energy_and_motion": "O 71%, Mg 29%; stretches Mg–O"}, {"frequency_cm-1": 373, "symmetry": "B1g", "allowed_in": "Raman", "gruneisen_parameter": 1.94, "slope_cm-1_per_GPa": 4.4, "kinetic_energy_and_motion": "O 90%"}, {"frequency_cm-1": 376, "symmetry": "Eu", "allowed_in": "infrared", "gruneisen_parameter": 1.69, "slope_cm-1_per_GPa": 3.8, "kinetic_energy_and_motion": "Mg 75%, O 21%"}, {"frequency_cm-1": 376, "symmetry": "A2u", "allowed_in": "infrared", "gruneisen_parameter": 2.39, "slope_cm-1_per_GPa": 5.4, "kinetic_energy_and_motion": "O 75%, Mg 25%; stretches Mg–O"}, {"frequency_cm-1": 379, "symmetry": "Eg", "allowed_in": "Raman", "gruneisen_parameter": 2.46, "slope_cm-1_per_GPa": 5.6, "kinetic_energy_and_motion": "O 73%, Mg 27%; stretches Mg–O"}, {"frequency_cm-1": 384, "symmetry": "Eu", "allowed_in": "infrared", "gruneisen_parameter": 1.96, "slope_cm-1_per_GPa": 4.5, "kinetic_energy_and_motion": "O 87%; stretches Mg–O"}, {"frequency_cm-1": 392, "symmetry": "A2u", "allowed_in": "infrared", "gruneisen_parameter": 1.89, "slope_cm-1_per_GPa": 4.5, "kinetic_energy_and_motion": "Mg 95%; stretches Mg–O"}, {"frequency_cm-1": 402, "symmetry": "A2g", "allowed_in": "neither Raman nor infrared", "gruneisen_parameter": 2.19, "slope_cm-1_per_GPa": 5.3, "kinetic_energy_and_motion": "O 77%, Mg 23%; stretches Mg–O"}, {"frequency_cm-1": 403, "symmetry": "Eu", "allowed_in": "infrared", "gruneisen_parameter": 2.11, "slope_cm-1_per_GPa": 5.1, "kinetic_energy_and_motion": "O 69%, Mg 31%; stretches Mg–O"}, {"frequency_cm-1": 403, "symmetry": "B2g", "allowed_in": "Raman", "gruneisen_parameter": 1.65, "slope_cm-1_per_GPa": 4.0, "kinetic_energy_and_motion": "Mg 61%, O 39%; stretches Mg–O"}, {"frequency_cm-1": 404, "symmetry": "B2u", "allowed_in": "neither Raman nor infrared", "gruneisen_parameter": 2.16, "slope_cm-1_per_GPa": 5.3, "kinetic_energy_and_motion": "O 87%; stretches Mg–O"}, {"frequency_cm-1": 409, "symmetry": "A1g", "allowed_in": "Raman", "gruneisen_parameter": 1.47, "slope_cm-1_per_GPa": 3.6, "kinetic_energy_and_motion": "Mg 73%, O 27%"}, {"frequency_cm-1": 412, "symmetry": "Eu", "allowed_in": "infrared", "gruneisen_parameter": 1.72, "slope_cm-1_per_GPa": 4.3, "kinetic_energy_and_motion": "Mg 61%, O 39%"}, {"frequency_cm-1": 416, "symmetry": "Eg", "allowed_in": "Raman", "gruneisen_parameter": 1.93, "slope_cm-1_per_GPa": 4.8, "kinetic_energy_and_motion": "O 93%; stretches Mg–O"}, {"frequency_cm-1": 421, "symmetry": "A2u", "allowed_in": "infrared", "gruneisen_parameter": 1.94, "slope_cm-1_per_GPa": 4.9, "kinetic_energy_and_motion": "O 93%; stretches Mg–O"}, {"frequency_cm-1": 430, "symmetry": "B1u", "allowed_in": "neither Raman nor infrared", "gruneisen_parameter": 1.84, "slope_cm-1_per_GPa": 4.8, "kinetic_energy_and_motion": "O 96%; stretches Mg–O"}, {"frequency_cm-1": 437, "symmetry": "Eu", "allowed_in": "infrared", "gruneisen_parameter": 1.61, "slope_cm-1_per_GPa": 4.2, "kinetic_energy_and_motion": "O 85%; stretches Mg–O"}, {"frequency_cm-1": 451, "symmetry": "A2u", "allowed_in": "infrared", "gruneisen_parameter": 1.62, "slope_cm-1_per_GPa": 4.4, "kinetic_energy_and_motion": "O 98%"}, {"frequency_cm-1": 453, "symmetry": "Eu", "allowed_in": "infrared", "gruneisen_parameter": 1.59, "slope_cm-1_per_GPa": 4.3, "kinetic_energy_and_motion": "O 90%; stretches Mg–O"}, {"frequency_cm-1": 454, "symmetry": "A1g", "allowed_in": "Raman", "gruneisen_parameter": 1.48, "slope_cm-1_per_GPa": 4.0, "kinetic_energy_and_motion": "O 85%"}, {"frequency_cm-1": 466, "symmetry": "B2g", "allowed_in": "Raman", "gruneisen_parameter": 1.32, "slope_cm-1_per_GPa": 3.7, "kinetic_energy_and_motion": "O 96%; stretches Mg–O"}, {"frequency_cm-1": 472, "symmetry": "Eg", "allowed_in": "Raman", "gruneisen_parameter": 1.31, "slope_cm-1_per_GPa": 3.7, "kinetic_energy_and_motion": "O 100%; stretches Mg–O"}, {"frequency_cm-1": 476, "symmetry": "B1g", "allowed_in": "Raman", "gruneisen_parameter": 1.54, "slope_cm-1_per_GPa": 4.4, "kinetic_energy_and_motion": "O 95%"}, {"frequency_cm-1": 484, "symmetry": "B2u", "allowed_in": "neither Raman nor infrared", "gruneisen_parameter": 1.31, "slope_cm-1_per_GPa": 3.8, "kinetic_energy_and_motion": "O 100%; stretches Mg–O"}, {"frequency_cm-1": 486, "symmetry": "A2g", "allowed_in": "neither Raman nor infrared", "gruneisen_parameter": 1.35, "slope_cm-1_per_GPa": 3.9, "kinetic_energy_and_motion": "O 100%; stretches Mg–O"}, {"frequency_cm-1": 513, "symmetry": "Eu", "allowed_in": "infrared", "gruneisen_parameter": 1.17, "slope_cm-1_per_GPa": 3.6, "kinetic_energy_and_motion": "O 96%"}, {"frequency_cm-1": 524, "symmetry": "A2u", "allowed_in": "infrared", "gruneisen_parameter": 1.03, "slope_cm-1_per_GPa": 3.3, "kinetic_energy_and_motion": "O 97%"}, {"frequency_cm-1": 567, "symmetry": "Eu", "allowed_in": "infrared", "gruneisen_parameter": 0.97, "slope_cm-1_per_GPa": 3.3, "kinetic_energy_and_motion": "O 77%, Mg 22%"}, {"frequency_cm-1": 571, "symmetry": "B2g", "allowed_in": "Raman", "gruneisen_parameter": 0.94, "slope_cm-1_per_GPa": 3.2, "kinetic_energy_and_motion": "O 70%, Mg 30%; stretches Mg–O"}, {"frequency_cm-1": 581, "symmetry": "Eu", "allowed_in": "infrared", "gruneisen_parameter": 1.7, "slope_cm-1_per_GPa": 6.0, "kinetic_energy_and_motion": "O 82%, Mg 17%; stretches Mg–O"}, {"frequency_cm-1": 592, "symmetry": "Eu", "allowed_in": "infrared", "gruneisen_parameter": 0.91, "slope_cm-1_per_GPa": 3.2, "kinetic_energy_and_motion": "O 70%, Mg 29%"}, {"frequency_cm-1": 600, "symmetry": "A1g", "allowed_in": "Raman", "gruneisen_parameter": 0.96, "slope_cm-1_per_GPa": 3.5, "kinetic_energy_and_motion": "O 75%, Mg 25%"}, {"frequency_cm-1": 637, "symmetry": "B1g", "allowed_in": "Raman", "gruneisen_parameter": 0.98, "slope_cm-1_per_GPa": 3.8, "kinetic_energy_and_motion": "O 77%, Mg 23%"}, {"frequency_cm-1": 646, "symmetry": "A1g", "allowed_in": "Raman", "gruneisen_parameter": 1.08, "slope_cm-1_per_GPa": 4.2, "kinetic_energy_and_motion": "O 84%, Mg 16%"}, {"frequency_cm-1": 650, "symmetry": "A2u", "allowed_in": "infrared", "gruneisen_parameter": 1.68, "slope_cm-1_per_GPa": 6.6, "kinetic_energy_and_motion": "O 92%; stretches Cd–O"}], "bulk_modulus_GPa": 166, "percent_change_of_axes_for_1_percent_of_volume": {"a": 0.33, "c": 0.34}}, "structure": {"cell": {"a": 8.503, "c": 4.259}, "sites": [["Mg", "2e", 0, 0.5, 0.5], ["Mg", "4k", 0.2526, 0.2526, 0.5], ["Mg", "4l", 0.2554, 0, 0], ["Mg", "4n", 0.2507, 0.5, 0], ["Cd", "1b", 0, 0, 0.5], ["Zn", "1d", 0.5, 0.5, 0.5], ["O", "1a", 0, 0, 0], ["O", "1c", 0.5, 0.5, 0], ["O", "2f", 0, 0.5, 0], ["O", "4j", 0.2499, 0.2499, 0], ["O", "4m", 0.265, 0, 0.5], ["O", "4o", 0.2495, 0.5, 0.5]], "relaxed_in": "r²SCAN", "starting_structure": "a calculated one from the Materials Project"}, "ground_state": {"method": "r²SCAN", "program": "dft", "energy_above_hull_meV_per_atom": 37, "magnetic_order": "none"}, "notes_on_the_results": {"notes": ["A separate calculation of its harmonic spectrum, by frozen waves, found no imaginary mode at its own wavevectors."]}, "run_times": {"this_property": ["r²SCAN relaxation in a fixed cell, 5 runs (32 atoms, 108 k-points): from 11 s (1 step) to 16 s (3 steps) on 16 vCPUs (AMD EPYC), summing to 71 s.", "r²SCAN DFPT Γ-point phonons with their ground state, 3 runs (32 atoms, 32 k-points): 49 to 78 s each on 16 vCPUs (Intel Xeon), summing to 3.4 min.", "Together these used 73 vCPU-minutes."]}}